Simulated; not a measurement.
{"step": "AlH2Cl* → AlH2* + Cl*", "face": "Al₃Ta(110)", "about": "Part of a network of reactions for the thermal atomic layer deposition of Al3Ta on itself. The slab was cut from the crystal at rev-vdW-DF2's lattice (a = 3.846, c = 8.550 Å), and is 8.1 Å thick, with its lowest 57% of atoms held and Al outermost. In rev-vdW-DF2 it had the lowest surface energy of 23 endings of 9 low-index faces that aren't polar, each in its smallest cell, at chemical potentials midway between those of the film's equilibria with its two neighbouring solids. In rev-vdW-DF2's tests of this slab with Cl, CO and an adatom, a finer k-mesh than the energies' moved an energy of adsorption by up to 0.01 eV (0.7%), a wider cell (where the site was the same) by 0.01 eV (0.6%), and more held layers by 0.04 eV (2.3%), where the percentages are of those energies' mean size.", "method": "Plane-wave PAW DFT in our DFT code. rev-vdW-DF2 made the structures and vibrations, from starts that learned potentials proposed, and r²SCAN+rVV10, optB88-vdW and RPBE are single points on those structures. optB88-vdW is close kin to rev-vdW-DF2, so their agreement shows little, and RPBE has no dispersion, so it binds large fragments too weakly. A star marks what is adsorbed. Each fragment is alone in its cell on a clean face, where a film that grows is crowded and rough. Energies are electronic, with no zero-point energy unless they say so. The slab is Al66Ta18, with its lowest 48 atoms held, in a cell of 1.40 nm² by 25 Å, with a dipole correction. Its k-mesh is 2×2 shifted for structures and 3×3 for energies, which are extrapolated from a Gaussian smearing of 0.2 eV. Each energy had a search for lower electronic states. rev-vdW-DF2's also tested for a magnet, and the other methods have spin only where it found one. Wavenumbers are with the slab held still, so by the reduced mass the stretch of a bond to one of its atoms is too low, by up to about half where that atom is much the lighter. Reactants and products are each at their lowest found, and apart, from runs that aren't among those timed here. Free molecules and solids were relaxed in rev-vdW-DF2 too, in cells and meshes of their own, and each method has one cutoff for them and the slab. Atoms count as bonded within 1.22 times the sum of their covalent radii plus 0.1 Å, and hollows of different stacking aren't told apart.", "search": "The learned potential PET-MAD began 18 scans and 40 guesses with the bonds half made, and refined the lowest, which it also tried at 24 other places. Another learned potential climbed from 32 copies of the lowest tops. DFT tried 3 of the lowest paths, and a lower one may exist. Moves between sites and conformers are taken to be faster than the step. One calculator jumped between all these structures, which is the likely cause of any warning on its trajectory's energy.", "known_errors": ["Against 15 barriers of small molecules on Ru, Rh, Ir and NiAl, derived from measurements (three are those of functionals that match molecular beams, one of them RPBE), the mean absolute error was 0.41 eV (46% of the mean size) in rev-vdW-DF2, 0.50 (55%) in r²SCAN+rVV10, 0.35 (39%) in optB88-vdW and 0.16 (18%) in RPBE. On average rev-vdW-DF2 put the 7 from the gas 0.56 eV (77%) too low, the 5 splittings on the surface 0.29 eV (31%) too low and the 3 recombinations 0.28 eV (22%) too high. In rev-vdW-DF2, 29 differences between them of over 0.2 eV (0.87 on average) were 58% off, and 86% had the right sign. So rev-vdW-DF2 missed our pass mark (0.2 eV and 25%, with differences under 50% off and 85% right in sign). RPBE met it. Trends between faces are barely tested. No measured case had a halogen, a precursor or a large ligand, or was on Mo or a silicide.", "In all 26 whole reactions that were checked against tabulated enthalpies (of metal halides, carbonyls and RuO₄), all four methods put the way from the gaseous precursor to the film too far uphill, by a mean 1.6 to 1.9 eV a molecule (47% to 57% of the mean size). Their spread doesn't show this error, and how it's shared among the steps is unknown.", "A random 162 steps were searched again on PET-MAD alone, about three times as hard and from another seed. In rev-vdW-DF2 its top was over 0.1 eV lower (about 14% of a typical barrier) in 24, and that much higher in 11. Only 10 of the lower ones were converged saddles that lead to the products, and those were at most 0.5 eV lower.", "As a test of the program alone, VASP made r²SCAN+rVV10 single points on the same structures for 1099 steps of smaller fragments without spin. Its barriers differed from our DFT code's by a mean 0.004 eV (0.6% of their mean size), and by at most 0.03."], "outcome": "The top is a saddle that was converged on DFT's forces, with a negative curvature along its mode. DFT relaxations from its two sides gave the structures before and after it. Those could stop at 0.05 eV/Å, so either may be a shelf and no true minimum.", "top_above_the_reactants_eV": {"rev-vdW-DF2": 0.53, "r²SCAN+rVV10": 0.64, "optB88-vdW": 0.54, "RPBE": 0.6, "range": "0.11 eV, 19% of their mean size (0.11 eV without RPBE)"}, "top_above_the_free_molecule_eV": {"rev-vdW-DF2": -1.58, "r²SCAN+rVV10": -1.75, "optB88-vdW": -1.52, "RPBE": -1.04, "range": "0.71 eV, 48% of their mean size (0.23 eV without RPBE)", "signs": "agree"}, "reaction_energy_eV": {"rev-vdW-DF2": 0.54, "r²SCAN+rVV10": 0.66, "optB88-vdW": 0.55, "RPBE": 0.56, "range": "0.12 eV, 21% of their mean size (0.12 eV without RPBE)", "signs": "agree"}, "rates": {"about": "By transition-state theory, at kT/h over the highest in free energy of the top and the two sides, with no tunnelling, diffusion or count of equivalent paths. Where two fragments meet, a constant is per site, and is to be multiplied by both coverages. The adsorbate's atoms vibrate harmonically on a rigid slab, with imaginary modes and those under 50 cm⁻¹ raised to that, which understates the entropy of what is loosely bound.", "°C": [200, 300, 400], "forward": {"rev-vdW-DF2_zero_point_change_to_the_top_eV": -0.05, "rev-vdW-DF2_prefactor_over_the_top_at_300_°C_per_s": "4.2e+12", "log10_rate_constant_per_s": {"rev-vdW-DF2": [7.5, 8.4, 9.1], "r²SCAN+rVV10": [6.3, 7.4, 8.3], "optB88-vdW": [7.3, 8.3, 9.0], "RPBE": [6.7, 7.8, 8.6], "range": [1.2, 1.0, 0.8], "range_without_RPBE": [1.2, 1.0, 0.8]}}, "backward": {"rev-vdW-DF2_zero_point_change_to_the_top_eV": 0.0, "rev-vdW-DF2_prefactor_over_the_top_at_300_°C_per_s": "2.1e+12", "log10_rate_constant_per_s": {"rev-vdW-DF2": [12.4, 12.4, 12.4], "r²SCAN+rVV10": [12.6, 12.5, 12.5], "optB88-vdW": [12.4, 12.4, 12.4], "RPBE": [12.0, 12.1, 12.1], "range": [0.6, 0.4, 0.4], "range_without_RPBE": [0.2, 0.1, 0.1]}}, "from_the_gas": {"about": "Of an ideal gas that is trapped at every collision, and then either leaves or takes this step, on 15 sites a nm².", "collisions_per_site_and_s_at_10_Pa": [10000.0, 9100.0, 8400.0], "log10_chance_per_collision": {"rev-vdW-DF2": [0.0, 0.0, 0.0], "r²SCAN+rVV10": [0.0, 0.0, 0.0], "optB88-vdW": [0.0, 0.0, 0.0], "RPBE": [0.0, 0.0, 0.0], "range": [0.0, 0.0, 0.0], "range_without_RPBE": [0.0, 0.0, 0.0]}}}, "in_rev-vdW-DF2": {"apart": {"AlH2Cl*": "Al to 2 Al and 1 Ta; H to 1 Al (×2)", "AlH2*": "Al to 3 Al and 1 Ta; H to 1 Al", "Cl*": "Cl to 2 Al"}, "along_the_path": {"before": {"eV_against_the_top_on_the_structures_mesh": -0.4, "parting_Al1–Cl2_Å": 2.34, "bonded": "Al to 3 Al and 1 Ta; Cl to 1 Al; H to 1 Al"}, "top": {"eV_against_the_top_on_the_structures_mesh": 0.0, "parting_Al1–Cl2_Å": 3.29, "bonded": "Al to 3 Al and 1 Ta; Cl to 2 Al; H to 1 Al"}, "after": {"eV_against_the_top_on_the_structures_mesh": -0.01, "parting_Al1–Cl2_Å": 3.49, "bonded": "Al to 3 Al and 1 Ta; Cl to 2 Al; H to 1 Al"}}, "at_the_top": {"bonds_to_the_slab_Å": {"Al1–Al(s)": [2.64, 2.92, 3.0], "Al1–Ta(s)": [2.67], "Cl2–Al(s)": [2.36, 2.61], "H4–Al(s)": [1.74]}, "own_bonds_Å": {"Al1–H3": 1.59, "Al1–H4": 1.82}, "bader_charge_e": -1.14, "bader_charges_e": {"Al1": 1.25, "Cl2": -0.85, "H3": -0.69, "H4": -0.85}, "work_function_eV": {"clean": 4.01, "with_it": 4.38}, "d_band_centre_of_the_bonded_atoms_when_clean_eV": 0.47, "largest_move_of_a_slab_atom_Å": 0.16, "wavenumbers_cm-1": "55i 77 113 196 219 273 352 463 502 1094 1336 1855", "structure_Å": "Al1 0.00 0.00 1.40; Cl2 -2.76 -1.64 2.10; H3 -0.16 0.57 2.88; H4 0.98 -1.49 1.77; Ta(s) -0.29 0.21 -1.24; Al(s) 1.14 -2.01 0.12; Al(s) -1.68 -1.96 0.04; Al(s) 1.10 2.40 -0.02; Al(s) -4.36 -1.93 0.06"}}, "notes": ["No barrier was sought between the gas and its adsorbed state."], "run_times": ["a search for a fragment's poses with the learned potential PET-MAD (88 atoms): 256 s on 16 vCPUs (Intel Xeon).", "a search for a step's saddles with the learned potential PET-MAD (88 atoms): 509 s on 16 vCPUs (AMD EPYC).", "rev-vdW-DF2 search for a saddle and its ends in our DFT code, with the learned potential PET-MAD choosing the steps (88 atoms): 610 s on 16 vCPUs (AMD EPYC).", "rev-vdW-DF2 relaxation of a slab in our DFT code (84 atoms): 35 s on 16 vCPUs (AMD EPYC).", "rev-vdW-DF2 single point on a slab in our DFT code, with a search for lower electronic states, 3 runs (84 to 88 atoms): 18 to 247 s each on 16 vCPUs (AMD EPYC).", "r²SCAN+rVV10 single point on a slab in our DFT code, with a search for lower electronic states, 2 runs (84 to 88 atoms): 124 to 126 s each on 16 vCPUs (AMD EPYC).", "optB88-vdW single point on a slab in our DFT code, with a search for lower electronic states, 2 runs (84 to 88 atoms): 29 to 69 s each on 16 vCPUs (AMD EPYC).", "RPBE single point on a slab in our DFT code, with a search for lower electronic states, 2 runs (84 to 88 atoms): 28 to 60 s each on 16 vCPUs (AMD EPYC, Intel Xeon).", "searches for saddles and their ends with a learned potential, and not DFT (88 atoms): 23 s on one shared H100.", "rev-vdW-DF2 force constants of an adsorbate by finite differences in our DFT code (88 atoms): 452 s on 16 vCPUs (Intel Xeon)."]}